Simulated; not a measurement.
{"formula": "YAlWO6", "space_group": "P-31c", "property": "effective masses", "method": {"name": "r²SCAN without spin–orbit coupling or phonons, as the bare bands' conductivity masses, averaged over each edge's carriers at 300 K", "program": "The DFT code and BoltzTraP2 26.3.1", "known_error": "In our tests against HSE06 with spin–orbit coupling, r²SCAN's mean masses were 8% off for the electrons of 12 semiconductors and 13% off for the holes of nine, which were mostly too light."}, "notes": ["A carrier's mass is the harmonic mean over directions.", "The distance to the next band is the least at one k-point, among the states within 0.1 eV of the edge.", "Spin–orbit coupling on its heavy atoms can change the masses markedly.", "Coordinates of k are in the reciprocal axes of the conventional cell.", "The remaining notes are on the crystal's structure and ground state.", "In a wide-gap oxide of Ti, V, Nb, Ta, Mo or W, the gap in r²SCAN is typically 0 to 15% below the measured edge of absorption, by our tests."], "values": {"electron_mass_mₑ": 1.4, "electron_masses_by_direction_mₑ": {"in the ab plane": 1.1, "along c": 2.4}, "electron_density_of_states_mass_mₑ": 1.3, "effective_density_of_conduction_states_at_300_K_per_cm3": 3.9e+19, "conduction_bottom_at": "Γ", "distance_to_the_next_conduction_band_eV": 0.08, "hole_mass_mₑ": 3.0, "hole_masses_by_direction_mₑ": {"in the ab plane": 4.6, "along c": 1.8}, "hole_density_of_states_mass_mₑ": 8.7, "effective_density_of_valence_states_at_300_K_per_cm3": 6.4e+20, "valence_top_at": "near k = (0.33, 0, 0)", "distance_to_the_next_valence_band_eV": 0.0}, "structure": {"cell": {"a": 5.009, "c": 9.733}, "sites": [["Y", "2b", 0, 0, 0], ["Al", "2c", "1/3", "2/3", 0.25], ["W", "2d", "2/3", "1/3", 0.25], ["O", "12i", 0.0024, 0.3674, 0.1421]], "relaxed_in": "r²SCAN", "starting_structure": "a calculated one from the Alexandria database"}, "ground_state": {"method": "r²SCAN", "program": "dft", "energy_above_hull_meV_per_atom": 28, "magnetic_order": "none"}, "run_times": {"this_property": ["r²SCAN single point with band energies, 2 runs (18 atoms, 48 k-points): 6 s (bands at 1 k-point) and 8 s (bands at 40 k-points) on 4 vCPUs (AMD EPYC).", "r²SCAN single point with band energies, 4 runs (18 atoms, 48 k-points): from 8 s (bands at 101 k-points) to 19 s (bands at 320 k-points) on 16 vCPUs (AMD EPYC), summing to 57 s.", "BoltzTraP2, band interpolation and Boltzmann transport (18 atoms, 9 bands, 336 irreducible k-points): 8 s on 4 vCPUs (AMD EPYC).", "Together these used 17 vCPU-minutes."]}}